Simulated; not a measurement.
{"material": "amorphous Si₈₉Al₁₁ oxynitride with 85% N", "family": "silicate glasses and oxynitrides", "design": {"base": "Si", "second": "Al", "second_percent": 11, "third": null, "third_percent": 0, "fourth": null, "fourth_percent": 0, "nitrogen": 85}, "nominal_atomic_percent": {"Al": 4.65, "N": 49.06, "O": 8.66, "Si": 37.63}, "method": "One cell of this glass, which learned potentials quenched from the melt and DFT then relaxed. One cell's values scatter about the glass's. Springs kept the hot anions from pairing. So fast a quench leaves more disorder than a real glass has, and the composition may really crystallise or unmix. VASP then calculated the cells in r²SCAN+rVV10 at one k-point, without spin. A cell counts as relaxed if no force is over 0.15 eV/Å. A learned potential proposes how the ions follow a strain or a field, and directions in which it slides are pinned. That can leave one cell's modulus a fifth too high. The moduli are Voigt's averages, an upper bound. Neighbours are counted within 1.32 times the cation's usual distance to its three nearest anions, and their means are over the cations. The mean bond length averages each kind of bond's median. The formation energy is from the elements' crystals and molecules, whose runs had their own cutoff and k-meshes, with no correction. The electrons' responses are plain r²SCAN's. The spectrum is of independent electrons on a finer mesh, with the empty bands raised by HSE06's shift. Tauc's line is fitted where α is 30,000 to 200,000 per cm, and no gap is given where it ends well below the cells' lowest transitions. The index is at 633 nm, from ε∞ in a finite field, with that spectrum's dispersion.", "check_against_measurements": {"summary": "Against measurements on dense films and bulk glasses of oxides and oxynitrides, this method's mean error, and its root-mean-square error in a change, were: density 1% low and 5% (45 cases); Young's modulus 18% low and 21% (29 cases); index 1% high and 3% (34 cases); dielectric constant κ 3% low and 37% (76 cases); Tauc gap 13% low and 23% (31 cases, and 1 with no value). Over amorphous materials of all sorts, they were 1% high and 2% for 50 bond lengths, and 1% high and 13% for 53 coordination numbers. No formation energy or thermal conductivity was compared.", "properties": {"density": {"bar": "met", "least_change_taken_as_resolved": "12%"}, "Young's modulus": {"bar": "missed, with an error in a change of 21% (23% among films), against a bar of 11% and 64% for predicting no change", "least_change_taken_as_resolved": "26%"}, "refractive index": {"bar": "missed, with an error in a change of 4.1% among films, against a bar of 3.5% and 19% for predicting no change", "least_change_taken_as_resolved": "7%"}, "dielectric constant κ": {"bar": "missed, with an error in a change of 37% (45% among films), against a bar of 15% and 90% for predicting no change", "least_change_taken_as_resolved": "45%"}, "Tauc gap": {"bar": "missed, with an error in a change of 23%, against a bar of 9% and 39% for predicting no change", "least_change_taken_as_resolved": "26%"}, "mean bond length": {"bar": "missed, with an error in a change of 2.7% among films, against a bar of 2% and 22% for predicting no change", "least_change_taken_as_resolved": "4%"}, "mean coordination number": {"bar": "missed, with an error in a change of 13% (15% among films), against a bar of 10% and 69% for predicting no change", "least_change_taken_as_resolved": "17%"}}}, "atoms_in_the_cell": {"Al": 4, "N": 50, "O": 9, "Si": 39}, "density_g_per_cm3": 2.944, "youngs_modulus_gpa": 201.659, "mean_coordination": 3.977, "mean_bond_length_angstrom": 1.741, "formation_energy_ev_per_atom": -1.305, "static_dielectric_constant": 8.393, "refractive_index": 1.968, "tauc_gap_ev": 4.454, "bulk_modulus_gpa": 135.331, "shear_modulus_gpa": 80.557, "electronic_dielectric_constant": 3.767, "hse06_gap_between_levels_at_gamma_ev": 3.86, "failures": [], "structure_from_the_learned_potential": {"cubic_cell_side_angstrom": 10.493, "positions_angstrom": {"Al": [[7.092, 0.784, 2.145], [8.092, 6.233, 3.449], [3.956, 1.303, 1.355], [6.352, 7.561, 6.067]], "N": [[0.262, 1.751, 8.736], [7.08, 6.611, 10.431], [2.37, 5.026, 0.434], [0.675, 6.588, 3.613], [1.349, 6.481, 6.021], [6.369, 2.307, 8.692], [4.959, 10.117, 8.109], [6.308, 9.296, 5.946], [7.735, 8.033, 3.907], [3.78, 4.127, 5.618], [6.245, 6.449, 2.439], [3.61, 6.707, 9.572], [9.021, 5.517, 5.125], [5.247, 3.973, 3.588], [3.923, 10.359, 5.226], [8.662, 2.719, 6.985], [3.22, 10.21, 2.232], [10.053, 3.01, 4.747], [2.394, 2.275, 0.587], [7.565, 4.25, 1.662], [5.618, 1.863, 1.861], [1.504, 7.757, 1.126], [9.942, 8.301, 5.348], [4.963, 8.321, 3.417], [7.623, 2.083, 3.457], [5.826, 7.158, 7.846], [3.026, 8.262, 7.303], [8.663, 6.859, 8.125], [4.07, 3.975, 8.475], [6.661, 1.096, 6.301], [8.813, 9.812, 7.378], [5.787, 6.162, 5.096], [0.044, 3.682, 1.71], [10.151, 4.439, 7.63], [10.194, 9.188, 2.723], [1.227, 0.019, 6.31], [2.385, 0.708, 8.775], [2.144, 3.469, 3.091], [3.383, 5.954, 3.671], [8.997, 8.533, 10.182], [9.153, 6.789, 1.984], [8.828, 0.085, 4.844], [9.555, 5.514, 10.296], [0.35, 8.551, 7.854], [8.724, 0.601, 1.166], [0.931, 0.017, 0.641], [5.235, 4.54, 0.142], [2.468, 8.533, 4.5], [6.831, 9.454, 1.589], [1.111, 6.412, 8.89]], "O": [[4.654, 0.755, 10.22], [7.201, 10.385, 9.586], [10.426, 1.374, 3.064], [6.892, 4.771, 8.526], [3.172, 9.179, 10.219], [4.358, 1.756, 6.88], [6.434, 3.769, 6.233], [8.926, 3.103, 9.923], [1.967, 2.687, 6.891]], "Si": [[1.989, 6.631, 10.359], [5.168, 0.228, 6.384], [10.2, 0.16, 1.814], [0.468, 3.046, 3.28], [3.538, 3.127, 6.988], [1.432, 1.283, 7.51], [7.007, 2.502, 7.068], [6.518, 8.267, 2.696], [9.425, 4.057, 6.046], [9.235, 8.492, 8.455], [10.33, 6.645, 5.15], [6.457, 3.094, 2.674], [2.631, 9.484, 5.926], [9.596, 2.954, 8.431], [8.004, 9.77, 0.365], [3.676, 10.316, 9.185], [7.078, 6.38, 8.718], [9.132, 4.089, 0.733], [10.316, 9.49, 6.528], [10.012, 5.755, 8.671], [1.784, 3.689, 1.306], [4.963, 6.62, 3.649], [9.052, 1.663, 4.196], [1.382, 1.3, 10.046], [2.134, 6.873, 4.451], [7.666, 10.247, 6.164], [5.436, 4.51, 5.257], [0.179, 7.544, 2.294], [1.507, 7.359, 7.518], [9.112, 9.045, 4.073], [3.729, 9.454, 3.707], [4.281, 7.606, 8.28], [3.746, 4.981, 9.866], [5.699, 3.802, 9.117], [2.207, 9.388, 1.06], [5.937, 0.72, 9.123], [8.724, 6.935, 0.371], [6.43, 5.454, 1.013], [3.464, 4.207, 3.913]]}}, "structure_relaxed_by_dft": {"cubic_cell_side_angstrom": 10.492, "positions_angstrom": {"Al": [[7.094, 0.787, 2.134], [8.079, 6.239, 3.452], [3.964, 1.303, 1.357], [6.342, 7.569, 6.064]], "N": [[0.272, 1.763, 8.737], [7.081, 6.61, 10.433], [2.362, 5.024, 0.436], [0.674, 6.584, 3.614], [1.349, 6.479, 6.021], [6.373, 2.309, 8.695], [4.955, 10.135, 8.099], [6.293, 9.307, 5.924], [7.734, 8.051, 3.899], [3.782, 4.127, 5.622], [6.248, 6.454, 2.441], [3.604, 6.691, 9.564], [9.012, 5.515, 5.122], [5.25, 3.971, 3.594], [3.917, 10.365, 5.219], [8.673, 2.706, 6.98], [3.226, 10.206, 2.229], [10.048, 3.011, 4.747], [2.409, 2.274, 0.58], [7.565, 4.244, 1.659], [5.623, 1.867, 1.855], [1.505, 7.757, 1.131], [9.943, 8.296, 5.342], [4.961, 8.324, 3.416], [7.628, 2.076, 3.443], [5.83, 7.177, 7.848], [3.025, 8.261, 7.3], [8.659, 6.857, 8.133], [4.07, 3.963, 8.479], [6.657, 1.097, 6.315], [8.806, 9.802, 7.377], [5.791, 6.162, 5.1], [0.047, 3.67, 1.708], [10.137, 4.444, 7.634], [10.204, 9.19, 2.727], [1.218, 0.025, 6.299], [2.384, 0.693, 8.768], [2.145, 3.462, 3.09], [3.384, 5.95, 3.667], [8.998, 8.534, 10.182], [9.154, 6.79, 1.988], [8.845, 0.087, 4.862], [9.555, 5.51, 10.306], [0.344, 8.543, 7.838], [8.729, 0.597, 1.169], [0.94, 0.019, 0.643], [5.234, 4.541, 0.15], [2.481, 8.52, 4.502], [6.821, 9.461, 1.578], [1.096, 6.422, 8.897]], "O": [[4.652, 0.746, 10.224], [7.195, 10.378, 9.578], [10.426, 1.367, 3.066], [6.881, 4.778, 8.528], [3.172, 9.174, 10.215], [4.355, 1.765, 6.866], [6.457, 3.773, 6.22], [8.924, 3.105, 9.92], [1.958, 2.688, 6.887]], "Si": [[1.984, 6.631, 10.357], [5.163, 0.232, 6.377], [10.204, 0.156, 1.811], [0.466, 3.04, 3.282], [3.531, 3.131, 6.987], [1.43, 1.279, 7.507], [7.015, 2.505, 7.071], [6.513, 8.281, 2.694], [9.428, 4.059, 6.046], [9.238, 8.492, 8.457], [10.328, 6.642, 5.152], [6.46, 3.095, 2.671], [2.624, 9.484, 5.921], [9.597, 2.955, 8.433], [8.004, 9.772, 0.36], [3.68, 10.309, 9.18], [7.073, 6.387, 8.722], [9.129, 4.085, 0.739], [10.304, 9.492, 6.517], [9.999, 5.754, 8.679], [1.786, 3.68, 1.305], [4.961, 6.624, 3.652], [9.047, 1.662, 4.203], [1.39, 1.297, 10.042], [2.134, 6.864, 4.446], [7.658, 10.246, 6.168], [5.437, 4.513, 5.265], [0.179, 7.541, 2.296], [1.506, 7.354, 7.52], [9.116, 9.046, 4.074], [3.725, 9.454, 3.707], [4.273, 7.59, 8.278], [3.741, 4.969, 9.872], [5.7, 3.797, 9.123], [2.213, 9.385, 1.064], [5.932, 0.721, 9.114], [8.725, 6.936, 0.378], [6.432, 5.455, 1.017], [3.467, 4.204, 3.914]]}}, "run_times": ["melt and quench on the learned potential PET-MAD-S 1.6 (with VASP's single points, to correct its pressure), 6 runs (99 to 104 atoms): 5,078 to 7,596 s each on 4 vCPUs (AMD EPYC, Intel Xeon).", "r²SCAN+rVV10 relaxation in VASP, 6 runs (99 to 104 atoms): 167 to 816 s each on 16 vCPUs (AMD EPYC, Intel Xeon).", "r²SCAN response to a field in VASP, 4 runs (99 to 104 atoms): 410 to 792 s each on 16 vCPUs (AMD EPYC, Intel Xeon).", "r²SCAN+rVV10 force constants in VASP, 4 runs (99 to 104 atoms): 323 to 554 s each on 16 vCPUs (AMD EPYC, Intel Xeon).", "r²SCAN+rVV10 elastic constants in VASP, 6 runs (99 to 104 atoms): 454 to 720 s each on 16 vCPUs (AMD EPYC, Intel Xeon).", "HSE06 levels in VASP, 4 runs (99 to 104 atoms): 74 to 134 s each on 16 vCPUs (AMD EPYC, Intel Xeon).", "r²SCAN optical spectrum in VASP, 4 runs (99 to 104 atoms): 276 to 479 s each on 16 vCPUs (AMD EPYC, Intel Xeon)."]}